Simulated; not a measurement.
{"formula": "MgCr2O2(PO4)2", "space_group": "P1", "property": "magnetic ordering temperature, exchange couplings and magnons", "method": {"name": "r²SCAN+U (U = 1 eV on Cr) fit to collinear orders' energies, with a classical Monte Carlo", "program": "The DFT code and UppASD 6.0.2", "known_error": "On oxides and fluorides with a U it was mostly too low, and came within a quarter of the measured ordering temperature for 7 of 9 in our first test but only 1 of 11 in a second, where it gave 0.1 to 2 times the measured one, and it was far too high for a ferromagnetic iodide."}, "notes": ["These values belong to the calculated collinear order, which may well not be the real one, and another order would have others.", "The model leaves out anisotropy, which can hold a collinear order against a small gain.", "The Curie–Weiss temperature is much rougher than an ordering temperature, and can have the wrong sign where couplings compete.", "A coupling's neighbours are the number of such pairs that an atom of its first site has, on average.", "With the same couplings, quantum spins S would have mean-field and Curie–Weiss temperatures (S + 1)/S times as large as these classical ones.", "With a U the couplings and magnons may still be too strong. Classical spins order too low, which can hide that in the temperature.", "An element's sites are numbered as they come in the structure.", "The remaining notes are on the crystal's structure and ground state.", "r²SCAN+U can choose the wrong magnetic order, or give one to a crystal that really has none."], "caution": "Some of these results are doubtful; see the notes after them.", "structure": {"cell": {"a": 5.179, "b": 5.268, "c": 6.836, "alpha": 106.98, "beta": 107.24, "gamma": 98.04}, "sites": [["Mg", "1a", 0, 0, 0], ["Cr", "1a", 0.7344, 0.3684, 0.7743], ["Cr", "1a", 0.7445, 0.3886, 0.2851], ["P", "1a", 0.0751, 0.0111, 0.5338], ["P", "1a", 0.4181, 0.7342, 0.0273], ["O", "1a", 0.0489, 0.7051, 0.4302], ["O", "1a", 0.1089, 0.6311, 0.8767], ["O", "1a", 0.3738, 0.1477, 0.6898], ["O", "1a", 0.428, 0.0412, 0.1315], ["O", "1a", 0.4813, 0.5864, 0.19], ["O", "1a", 0.6257, 0.7098, 0.9039], ["O", "1a", 0.6776, 0.412, 0.5212], ["O", "1a", 0.8348, 0.3153, 0.0406], ["O", "1a", 0.893, 0.0534, 0.6812], ["O", "1a", 0.9875, 0.1292, 0.3478]], "relaxed_in": "r²SCAN+U (U = 1 eV on Cr)", "starting_structure": "a calculated one from the Materials Project"}, "values": {"curie_temperature_K": null, "mean_field_temperature_K": null, "curie_weiss_temperature_K": 1110, "model_keeps_the_order": false, "magnon_bandwidth_meV": null, "mean_spins_with_what_they_induce_μB": {"Cr1": 2.0, "Cr2": 2.0}, "chief_couplings": [{"pair": "Cr1–Cr2", "distance_Å": 3.39, "neighbours": 1, "J_meV": 261.1}, {"pair": "Cr1–Cr2", "distance_Å": 3.45, "neighbours": 1, "J_meV": 37.6}, {"pair": "Cr1–Cr1", "distance_Å": 5.18, "neighbours": 2, "J_meV": 8.7}, {"pair": "Cr1–Cr1", "distance_Å": 5.27, "neighbours": 2, "J_meV": -10.6}, {"pair": "Cr2–Cr2", "distance_Å": 5.18, "neighbours": 2, "J_meV": -7.6}, {"pair": "Cr2–Cr2", "distance_Å": 5.27, "neighbours": 2, "J_meV": -2.5}]}, "ground_state": {"method": "r²SCAN+U", "program": "dft", "energy_above_hull_meV_per_atom": 36, "magnetic_order": "ferromagnetic"}, "notes_on_the_results": {"notes": ["Those differ slightly, which adds to the error of any difference between the runs, and can by itself fail a check.", "The couplings are from the energies of collinear orders, with the relaxed crystal held. 14 runs were made, in cells of up to 30 atoms, of which 2 are left out, for moments that changed their sizes or directions. The k-meshes have 64 to 120 points.", "They are fitted to E = −Σ J e·e over pairs of unit vectors, so a positive J favours parallel spins. There are 7 couplings, out to 5.3 Å, which take in those of longer bonds. Of the couplings, 1 is too small to tell from none, and taken as none. The fit misses the energies by 0.71 meV per spin, where those energies span 300 meV per spin.", "All of one atom's couplings add up to: Cr1 +295, Cr2 +279 meV.", "Cooled in UppASD, the model ends in another collinear order, 13 meV per spin below this order. That gain is 8.3% of the cooled state's energy. In that state the Cr1–Cr1 pairs at 5.27 Å that are parallel in this order have a mean cosine of −1.00, and the Cr2–Cr2 pairs at 5.27 Å that are parallel in this order have a mean cosine of −1.00.", "In a classical Monte Carlo (UppASD) the cooled state orders at 203 K, against 1210 K in mean field. Since that state isn't the collinear order that was calculated, neither of its temperatures is given as a value. In one direction its order has next to no stiffness, since its layers or chains are hardly coupled or since couplings cancel, and a lone layer or chain of such spins never quite orders. So the Monte Carlo's figure is only an estimate: the temperature at which the order spreads across the finite sample that was simulated, or across one of its layers. Whether and where the real crystal orders would depend on its anisotropy and on quantum fluctuations, which are left out.", "The remaining notes are on the crystal's structure and ground state.", "The crystal's relaxation moved far from the starting structure.", "Learned potentials relaxed some other structures of this formula and put them higher, and DFT didn't calculate them, so one may still be lower.", "In our tests on oxides of tetravalent or pentavalent Cr, so narrow a gap in r²SCAN with a U was typically a quarter of HSE06's. So it may be several times too narrow, though the only one that we could set against measurement was too wide."]}, "run_times": {"this_property": ["r²SCAN+U single point, 13 runs (spin-polarised): from 20 s (15 atoms, 120 k-points) to 66 s (30 atoms, 72 k-points) on 16 vCPUs (AMD EPYC), summing to 8.1 min.", "r²SCAN+U single point (30 atoms, 72 k-points, spin-polarised): 95 s on 16 vCPUs (AMD EPYC).", "UppASD, classical Heisenberg Monte Carlo temperature scan with the model's ground state (2 spins and 6 couplings per cell, supercells of some thousands of spins): 41 s on 16 vCPUs (AMD EPYC).", "Together these used 2.8 vCPU-hours."]}}